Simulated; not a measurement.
{"material": "amorphous SiO₂/largely crystalline HfO₂ with an oxide layer of 75% Y and 25% Mg", "family": "dipole layers between amorphous silica and largely crystalline hafnia", "design": {"dopant": "Mg", "codopant": "Y", "share": 75}, "added_cations_1e14_per_cm2": {"Mg": 1.81, "Y": 5.44}, "method": "Learned potentials made this structure. NEP89 quenched the two films, and PET-MAD relaxed them, and then, with every mass set to 25 u, melted the middle of the stack at 5000 K, held it at 3200 K for 4.5 ps, cooled it to 1400 K in 9 ps and then to 100 K, and relaxed it. r²SCAN at 500 eV (PAW, Γ point, dipole correction) then relaxed it for up to 12 steps, towards 0.12 eV/Å. Atoms tagged 0 stayed where the potentials put them, and those tagged 2 moved as one body. The undoped stacks' and crystalline oxides' values were calculated beforehand in the DFT code, with the same PAW files. A threshold shift is the vacuum step of a blank, which is the same stack with a layer of HfO₂, less this stack's.", "check_against_measurements": "This method missed its check: for six elements, differences between mean shifts were 0.32 V off, where 0.25 was allowed and predicting no change gives 0.44. That supports a large change's direction, and not its size. The other quantities are unchecked. Measured with Y alone, in other stacks: −0.14 V for 0.1 nm of its oxide, and −0.22 V for 0.7 nm (Zheng et al., IEEE Transactions on Electron Devices, 2022).", "limits": "There is no silicon channel, gate metal or fixed charge, and the layer was put at the interface by hand. The potentials have no explicit long-range electrostatics. PET-MAD's energies favour large dipoles more than r²SCAN's do, so it probably exaggerates differences between layers. The slab's free faces can set its gap. The melt's height is fixed by an assumed volume for each oxide, which the added thickness mostly repeats.", "note": "This is one small glass. Its step scatters from glass to glass by 0.6 to 1.2 V, depending on the layer, so only the mean of many is a prediction. A state's shares are as the DFT code divides it among the atoms, and another division would give other shares.", "zero_of_the_shifts": "The blank only adds HfO₂ to HfO₂, which should shift nothing, yet its vacuum step lies 0.26 ± 0.05 V from that of the stack with no layer, for an unknown cause. So the zero of these shifts is unsure by about that much, and those from the blank were mostly more negative than the measured ones.", "threshold_shift_of_all_cells_V": {"mean": -0.417, "standard_error": 0.074, "cells": 127, "mean_from_the_stack_with_no_layer": -0.151}, "r2SCAN": {"vacuum_step_hafnia_less_silica_eV": -0.301, "slab_gap_eV": 4.309, "highest_filled_state_shares": {"O": 0.95, "Si": 0.0, "Hf": 0.04, "Y": 0.01, "Mg": 0.0}, "lowest_empty_state_shares": {"O": 0.54, "Si": 0.02, "Hf": 0.35, "Y": 0.08, "Mg": 0.01}, "threshold_shift_V": -0.153, "largest_force_left_eV_per_angstrom": 0.099, "dopants": {"Mg": {"effective_coordination_number": 4.59, "oxygen_bond_angstrom": 2.061, "share_of_its_oxygens_on_Si": 0.6, "share_of_its_oxygens_on_Hf": 0.5}, "Y": {"effective_coordination_number": 4.69, "oxygen_bond_angstrom": 2.243, "share_of_its_oxygens_on_Si": 0.62, "share_of_its_oxygens_on_Hf": 0.46}}, "Si_O_Si_bridges": 40, "oxygens_on_one_Si": 16, "O_O_bonds": 0}, "structure_from_the_learned_potentials": {"cell_angstrom": [10.5, 10.5, 29.0], "elements": "O O Si Si Si O O O Si O O Si O O Si O Si O Si Si O O O O O Si O Si O O O O Si O Si Si O O Si O O O O Si O O O O O O Si O O Si O O O O O O Si O Si O Si Si O O O Si Si O O O O O O O Hf O O Hf O Hf O Hf Hf O Hf O Hf Hf O O Hf O O O Hf O O O O O O Hf O O Hf O O Hf O O Hf O Hf O Hf O Hf Hf Hf O Hf O Hf O O O Hf O O O O O O O O O Hf O O Hf O Y O Mg Y Y O O O O O Y Y O Y O O Mg O", "tags": "1110001110011001101110100001111000000010001001111010111100111110101110002211112111212211122112112221222112211121111121111221221112121211221111121111111111111111111", "positions_angstrom": [[6.175, 8.276, 12.054], [6.363, 0.915, 10.937], [1.8, 6.561, 11.214], [5.177, 0.056, 6.831], [10.236, 8.836, 7.217], [8.065, 0.122, 8.53], [6.317, 1.074, 17.687], [2.336, 9.979, 10.141], [9.676, 8.49, 17.66], [1.141, 4.42, 7.61], [4.697, 5.555, 5.65], [3.695, 4.642, 10.838], [8.407, 8.695, 16.593], [2.021, 5.082, 5.245], [1.091, 3.98, 6.044], [1.58, 8.081, 11.792], [7.676, 8.705, 12.111], [6.965, 6.523, 6.793], [9.02, 9.958, 9.665], [6.119, 3.884, 9.272], [1.425, 6.442, 9.596], [5.476, 10.496, 8.394], [8.323, 6.532, 9.273], [4.266, 1.364, 6.432], [8.49, 2.088, 6.801], [3.159, 6.142, 5.776], [2.283, 10.496, 5.46], [5.474, 1.08, 9.56], [1.105, 5.608, 12.28], [1.412, 1.993, 10.311], [8.595, 5.234, 14.275], [9.384, 10.019, 6.421], [2.674, 8.983, 5.974], [4.204, 9.258, 6.551], [2.622, 1.268, 6.444], [8.585, 3.684, 6.457], [8.774, 4.814, 7.638], [2.877, 6.382, 7.363], [2.428, 1.03, 9.608], [6.706, 0.15, 6.224], [2.934, 7.616, 5.092], [1.292, 8.655, 6.805], [1.558, 0.041, 12.615], [8.154, 0.487, 6.952], [1.854, 2.555, 5.865], [8.423, 8.827, 10.675], [2.993, 4.463, 9.375], [7.98, 5.749, 11.689], [5.269, 4.224, 10.643], [9.471, 7.399, 7.024], [0.602, 0.685, 13.777], [7.084, 4.106, 5.866], [7.594, 4.056, 9.784], [7.837, 1.026, 11.731], [6.032, 2.368, 8.795], [3.445, 6.208, 11.263], [10.009, 3.853, 5.611], [5.543, 4.683, 8.014], [3.803, 9.436, 12.423], [9.983, 4.515, 10.442], [8.592, 5.234, 10.278], [6.177, 5.898, 13.629], [2.404, 9.492, 11.667], [2.164, 1.002, 8.004], [7.78, 6.12, 13.227], [2.068, 5.464, 8.426], [9.096, 0.754, 10.715], [3.978, 1.425, 10.056], [7.855, 10.234, 12.786], [8.352, 6.4, 7.656], [6.032, 5.204, 6.54], [10.206, 9.215, 8.797], [9.343, 3.316, 22.263], [1.838, 10.176, 21.645], [9.65, 1.623, 20.228], [6.253, 9.788, 15.307], [8.065, 1.32, 15.722], [4.441, 9.299, 17.339], [3.28, 8.577, 22.093], [6.996, 7.036, 18.438], [7.493, 4.61, 20.23], [8.385, 5.3, 18.583], [9.922, 8.66, 23.908], [5.756, 3.701, 20.827], [1.868, 1.582, 23.57], [3.049, 1.54, 21.907], [2.772, 8.318, 18.187], [4.952, 5.715, 21.064], [5.905, 1.342, 15.666], [4.097, 3.358, 22.059], [8.655, 1.397, 22.059], [0.691, 0.029, 19.766], [9.453, 9.794, 18.648], [6.779, 4.732, 22.804], [5.838, 10.494, 21.08], [0.565, 8.508, 16.769], [9.734, 7.01, 22.022], [7.181, 7.723, 23.835], [5.905, 6.596, 22.883], [1.046, 8.515, 19.551], [9.848, 10.151, 21.768], [1.473, 3.532, 21.77], [1.949, 8.628, 23.723], [6.847, 1.921, 21.158], [4.884, 3.868, 19.095], [0.594, 6.903, 23.483], [1.692, 6.792, 21.785], [1.833, 1.704, 20.244], [5.574, 7.336, 19.87], [1.926, 3.56, 18.048], [1.861, 5.007, 23.793], [4.366, 0.626, 18.273], [7.445, 4.696, 16.947], [5.8, 7.171, 15.776], [6.333, 8.502, 17.071], [4.771, 1.212, 13.952], [8.688, 5.22, 22.024], [10.182, 9.952, 14.307], [0.614, 3.241, 19.665], [1.742, 0.94, 14.927], [0.875, 6.552, 19.819], [2.992, 5.153, 22.084], [0.48, 3.365, 23.464], [4.39, 6.836, 18.273], [8.351, 8.52, 22.43], [9.864, 1.4, 23.751], [1.578, 2.122, 16.648], [10.054, 5.069, 20.266], [3.506, 8.208, 20.102], [7.348, 10.313, 22.427], [3.481, 4.96, 18.183], [9.884, 5.19, 23.804], [9.653, 6.997, 18.434], [5.365, 8.368, 21.646], [7.377, 7.008, 21.331], [9.417, 3.54, 18.371], [3.91, 6.743, 23.145], [4.276, 0.001, 22.331], [2.454, 10.344, 18.511], [8.348, 7.725, 13.297], [6.033, 5.115, 15.657], [2.35, 5.075, 20.08], [4.513, 1.28, 20.186], [0.656, 10.25, 23.357], [3.269, 3.627, 12.018], [0.894, 8.112, 14.663], [1.883, 6.466, 18.049], [3.271, 10.492, 14.101], [5.37, 2.796, 12.72], [0.811, 3.45, 11.684], [6.262, 3.233, 14.772], [7.67, 2.371, 12.578], [0.401, 1.352, 18.03], [2.892, 8.561, 14.742], [3.897, 1.642, 16.637], [8.849, 3.095, 14.61], [8.638, 1.485, 18.037], [4.254, 4.748, 16.339], [4.96, 7.99, 13.77], [6.058, 9.415, 19.385], [0.186, 3.051, 15.756], [8.268, 9.929, 14.907], [10.374, 2.016, 13.232]]}, "structure_after_r2SCAN": {"cell_angstrom": [10.5, 10.5, 29.0], "elements": "O O Si Si Si O O O Si O O Si O O Si O Si O Si Si O O O O O Si O Si O O O O Si O Si Si O O Si O O O O Si O O O O O O Si O O Si O O O O O O Si O Si O Si Si O O O Si Si O O O O O O O Hf O O Hf O Hf O Hf Hf O Hf O Hf Hf O O Hf O O O Hf O O O O O O Hf O O Hf O O Hf O O Hf O Hf O Hf O Hf Hf Hf O Hf O Hf O O O Hf O O O O O O O O O Hf O O Hf O Y O Mg Y Y O O O O O Y Y O Y O O Mg O", "tags": "1110001110011001101110100001111000000010001001111010111100111110101110002211112111212211122112112221222112211121111121111221221112121211221111121111111111111111111", "positions_angstrom": [[5.998, 8.14, 11.833], [6.308, 0.897, 10.897], [1.643, 6.567, 11.187], [5.177, 0.056, 6.831], [10.236, 8.836, 7.217], [8.065, 0.122, 8.53], [6.04, 1.257, 17.518], [2.247, 9.963, 10.03], [9.391, 8.502, 17.344], [1.141, 4.42, 7.61], [4.697, 5.555, 5.65], [3.669, 4.682, 10.839], [8.128, 8.58, 16.285], [2.021, 5.082, 5.245], [1.091, 3.98, 6.044], [1.376, 8.095, 11.656], [7.477, 8.625, 11.997], [6.965, 6.523, 6.793], [8.986, 9.917, 9.663], [6.093, 3.887, 9.278], [1.378, 6.426, 9.567], [5.476, 10.496, 8.394], [8.335, 6.483, 9.272], [4.266, 1.364, 6.432], [8.49, 2.088, 6.801], [3.159, 6.142, 5.776], [2.283, 10.496, 5.46], [5.409, 1.071, 9.555], [0.971, 5.66, 12.303], [1.384, 2.027, 10.294], [8.398, 5.241, 14.259], [9.384, 10.019, 6.421], [2.674, 8.983, 5.974], [4.204, 9.258, 6.551], [2.622, 1.268, 6.444], [8.585, 3.684, 6.457], [8.774, 4.814, 7.638], [2.877, 6.382, 7.363], [2.377, 1.034, 9.605], [6.706, 0.15, 6.224], [2.934, 7.616, 5.092], [1.292, 8.655, 6.805], [1.435, 0.06, 12.433], [8.154, 0.487, 6.952], [1.854, 2.555, 5.865], [8.301, 8.779, 10.596], [3.016, 4.516, 9.369], [8.046, 5.598, 11.632], [5.246, 4.292, 10.635], [9.471, 7.399, 7.024], [0.438, 0.536, 13.624], [7.084, 4.106, 5.866], [7.596, 3.972, 9.728], [7.772, 0.964, 11.711], [5.903, 2.384, 8.802], [3.335, 6.243, 11.328], [10.009, 3.853, 5.611], [5.543, 4.683, 8.014], [3.65, 9.344, 12.288], [10.036, 4.44, 10.357], [8.627, 5.136, 10.211], [6.013, 5.674, 13.293], [2.25, 9.481, 11.556], [2.164, 1.002, 8.004], [7.628, 6.024, 13.102], [2.068, 5.464, 8.426], [9.06, 0.68, 10.738], [3.923, 1.394, 10.096], [7.635, 10.139, 12.699], [8.352, 6.4, 7.656], [6.032, 5.204, 6.54], [10.206, 9.215, 8.797], [9.018, 3.362, 21.922], [1.512, 10.222, 21.303], [9.354, 1.682, 19.908], [6.122, 9.905, 15.233], [7.932, 1.363, 15.57], [4.086, 9.349, 16.874], [2.955, 8.623, 21.751], [6.681, 7.076, 18.13], [7.187, 4.624, 19.905], [8.08, 5.35, 18.289], [9.597, 8.706, 23.566], [5.431, 3.735, 20.488], [1.543, 1.628, 23.228], [2.724, 1.586, 21.565], [2.431, 8.365, 17.79], [4.638, 5.772, 20.724], [5.715, 1.379, 15.511], [3.772, 3.404, 21.717], [8.33, 1.443, 21.717], [0.397, 0.08, 19.411], [9.171, 9.851, 18.273], [6.454, 4.778, 22.462], [5.507, 10.545, 20.765], [0.303, 8.497, 16.48], [9.409, 7.056, 21.68], [6.856, 7.769, 23.493], [5.58, 6.642, 22.541], [0.73, 8.567, 19.204], [9.523, 10.197, 21.426], [1.148, 3.578, 21.428], [1.624, 8.674, 23.381], [6.533, 1.958, 20.802], [4.576, 3.978, 18.764], [0.269, 6.949, 23.141], [1.366, 6.838, 21.443], [1.532, 1.753, 19.91], [5.23, 7.382, 19.529], [1.692, 3.594, 17.752], [1.536, 5.053, 23.451], [4.11, 0.595, 18.004], [7.034, 4.681, 16.758], [5.493, 7.146, 15.267], [5.955, 8.413, 16.658], [4.535, 1.145, 13.825], [8.363, 5.266, 21.682], [9.988, 9.787, 14.023], [0.334, 3.298, 19.306], [1.532, 0.714, 14.822], [0.566, 6.604, 19.489], [2.666, 5.199, 21.742], [0.155, 3.411, 23.122], [4.115, 6.944, 17.842], [8.025, 8.566, 22.088], [9.539, 1.446, 23.41], [1.442, 2.11, 16.385], [9.742, 5.111, 19.934], [3.162, 8.212, 19.746], [7.022, 10.359, 22.086], [3.17, 5.027, 17.828], [9.559, 5.236, 23.462], [9.355, 7.037, 18.15], [5.04, 8.414, 21.304], [7.051, 7.067, 20.983], [9.154, 3.619, 17.977], [3.585, 6.789, 22.803], [3.951, 0.047, 21.989], [2.157, 10.398, 18.174], [8.14, 7.631, 13.154], [5.737, 5.069, 15.38], [2.04, 5.131, 19.74], [4.196, 1.354, 19.877], [0.331, 10.296, 23.016], [3.189, 3.673, 11.986], [0.566, 7.856, 14.392], [1.587, 6.495, 17.712], [3.174, 10.245, 14.136], [5.225, 2.652, 12.582], [0.767, 3.392, 11.739], [6.043, 3.198, 14.567], [7.583, 2.308, 12.546], [0.121, 1.459, 17.716], [2.578, 8.252, 14.441], [3.65, 1.683, 16.408], [8.781, 3.088, 14.503], [8.321, 1.551, 17.831], [3.92, 4.767, 15.977], [4.485, 7.498, 13.195], [5.596, 9.511, 19.017], [0.274, 3.172, 15.324], [8.091, 9.934, 14.769], [10.206, 1.881, 13.11]]}, "run_times": ["melt and quench of 2 cells with the learned potential PET-MAD, 64 runs (163 atoms): 2,088 to 6,359 s each on 4 vCPUs (AMD EPYC, Intel Xeon).", "r²SCAN relaxation, 127 runs (163 atoms): 118 to 863 s each on 16 vCPUs (AMD EPYC, Intel Xeon).", "HSE06 single point, 4 runs (163 atoms): 732 to 803 s each on 16 vCPUs (AMD EPYC, Intel Xeon)."]}